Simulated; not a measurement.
{"formula": "Ba(SeH)I", "space_group": "C2/m", "property": "relaxed structure and formation energy", "method": {"name": "r²SCAN+rVV10", "program": "dft"}, "notes": ["A learned potential took the relaxation's first steps, and DFT finished it. No distortion of lower symmetry was looked for, except any that an order of spins or orbitals brings, so the crystal may be unstable against one.", "The values with spin–orbit coupling rest on a further run, with no atom moved. All the others leave it out.", "The hull is built from a list of measured and predicted phases of these elements, in the same method. Most of those were relaxed by a learned potential and then loosely by DFT, which in a few left the potential's cell as it was.", "The formation energy leaves out zero-point energy, which matters with so much hydrogen.", "Our list of phases has no other structure of this formula, so none was compared.", "The gap in r²SCAN+rVV10 is typically 20 to 30% too narrow, by our tests."], "values": {"formation_energy_eV_per_atom": -1.365, "energy_above_hull_meV_per_atom": 48, "cohesive_energy_eV_per_atom": 3.54, "band_gap_eV": 3.62, "gap_is_direct": false, "least_direct_gap_eV": 3.77, "density_g_per_cm3": 4.13, "volume_Å3_per_atom": 34.61, "magnetic_order": "none", "formation_energy_with_spin_orbit_eV_per_atom": -1.358, "band_gap_with_spin_orbit_eV": 3.57, "least_direct_gap_with_spin_orbit_eV": 3.72, "dimensions_of_bonding": 3, "is_polar": false, "nearest_neighbours_Å": {"H–Se": 1.46, "Ba–Se": 3.22, "H–I": 3.45}, "neighbours": {"Ba": "3 Se (2 at 3.22 and 1 at 3.30 Å) and 4 I (1 at 3.50 and 3 at 3.64 Å)", "H": "1 Se at 1.46 Å, facing 1 Se at 2.88 Å (Se–H···Se 132°)", "Se": "1 H at 1.46 Å and 3 Ba (2 at 3.22 and 1 at 3.30 Å)", "I": "2 H at 3.45 Å (bonded to other atoms) and 4 Ba (1 at 3.50 and 3 at 3.64 Å)"}, "lowest_mixture_of_other_formulas": [{"formula": "Ba(SeH)2", "space_group": "Pna2_1", "share_of_atoms": 0.625, "formation_energy_eV_per_atom": -1.004, "structure_is_from": "our own calculations"}, {"formula": "BaI2", "space_group": "Pnma", "share_of_atoms": 0.375, "formation_energy_eV_per_atom": -2.096, "structure_is_from": "the Materials Project"}], "energy_above_that_mixture_meV_per_atom": 48}, "structure": {"cell": {"a": 11.954, "b": 5.282, "c": 9.048, "beta": 104.27}, "sites": [["Ba", "4i", 0.1974, 0, 0.2398], ["H", "4i", 0.4885, 0, 0.6161], ["Se", "4i", 0.363, 0, 0.5911], ["I", "4i", 0.1168, 0, 0.8403]], "relaxed_in": "r²SCAN+rVV10", "before_relaxation": {"source": "a calculated one, made by putting other elements into a structure from the Materials Project or the Crystallography Open Database and relaxing it with the learned potential PET-OMat", "space_group": "C2/m", "cell": {"a": 12.199, "b": 5.403, "c": 9.196, "beta": 102.74}, "sites": [["Ba", "4i", 0.1973, 0, 0.2407], ["H", "4i", 0.4817, 0, 0.6087], ["Se", "4i", 0.3581, 0, 0.5905], ["I", "4i", 0.1182, 0, 0.8464]]}}, "notes_on_the_results": {"notes": ["Through its 3 Se and 4 I, Ba shares edges with 7 Ba, and corners with 4 Ba.", "The formation energy is relative to bcc Ba, H₂ molecules, trigonal Se and solid I₂.", "No moments survive from a start with parallel spins.", "The band gap is indirect, from a point near k = (0.23, 0, −0.48) to the zone-boundary point k = (0.5, 0.5, −0.5). The least direct gap lies at the zone-boundary point k = (1, 0, 0). Here k is in the reciprocal axes of the conventional cell."], "on_the_method": {"known_error": "On compounds with a large volume per atom in our tests, it missed measured formation enthalpies by 0.06 eV per atom and volumes by 1.7% on average. Its competing phases and elements may have used any of our builds. Put on one zero, their energies agreed within 0.13 meV per atom in nine of ten, but about one magnetic run in fifty ended in another state."}}, "run_times": {"relaxation_and_ground_state": ["r²SCAN+rVV10 single point, 3 runs (8 atoms): from 7 s (24 k-points) to 26 s (144 k-points) on 4 vCPUs (Intel Xeon), summing to 43 s.", "r²SCAN+rVV10 relaxation (8 atoms, 30 k-points, 8 steps): 16 s on 4 vCPUs (Intel Xeon).", "r²SCAN+rVV10 single point with band energies (8 atoms, 30 k-points, bands at 87 k-points): 4 s on 16 vCPUs (AMD EPYC).", "r²SCAN+rVV10 single point with band energies, 2 runs (8 atoms, 30 k-points): 8 s (bands at 10 k-points) and 16 s (bands at 49 k-points) on 4 vCPUs (Intel Xeon).", "r²SCAN+rVV10+SOC single point with band energies (8 atoms, 24 k-points, bands at 12 k-points): 9 s on 16 vCPUs (Intel Xeon).", "Together these used 9.0 vCPU-minutes."]}}